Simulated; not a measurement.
{"formula": "SrRu2As2", "space_group": "I4/mmm", "property": "plasma frequency and Fermi velocity", "method": {"name": "r²SCAN", "program": "The DFT code and BoltzTraP2 26.3.1", "known_error": "In our tests on 28 metals, its plasma frequencies missed the measured ones by 13% in the median and were mostly too high, most of all in the magnets Fe and FeSn, at 1.7 and 2.6 times the measured."}, "notes": ["BoltzTraP2 interpolated the bands from 187 irreducible k-points. The sums over the Fermi surface are at 300 K, without spin–orbit coupling. The plasma frequency is Drude's, unscreened. All electrons are taken to have one mean free path λ, which isn't calculated. Correlations that make electrons heavier are left out."], "values": {"plasma_frequency_eV": 3.44, "rms_fermi_velocity_1e5_m_per_s": 5.27, "resistivity_times_mean_free_path_1e-16_ohm_m2": 23.0, "lowest_plasma_frequency_eV": 3.29, "highest_plasma_frequency_eV": 3.52, "resistivity_times_mean_free_path_along_best_axis_1e-16_ohm_m2": 22.6, "resistivity_times_mean_free_path_along_worst_axis_1e-16_ohm_m2": 23.8}, "structure": {"cell": {"a": 4.165, "c": 11.466}, "sites": [["Sr", "2a", 0, 0, 0], ["Ru", "4d", 0, 0.5, 0.25], ["As", "4e", 0, 0, 0.3565]], "relaxed_in": "r²SCAN", "starting_structure": "a calculated one from the Materials Project"}, "ground_state": {"method": "r²SCAN", "program": "dft", "energy_above_hull_meV_per_atom": 0, "magnetic_order": "none"}, "notes_on_the_results": {"notes": ["The plasma frequency is 3.52 eV in the ab plane and 3.29 along c, with a root mean square of 3.44.", "The resistivity times λ is 22.6 × 10⁻¹⁶ Ω m² in the ab plane and 23.8 along c, with a harmonic mean of 23.0."]}, "run_times": {"this_property": ["r²SCAN single point with band energies, 3 runs (5 atoms, 512 k-points): from 11 s (bands at 87 k-points) to 22 s (bands at 320 k-points) on 4 vCPUs (AMD EPYC), summing to 47 s.", "BoltzTraP2, band interpolation and Boltzmann transport, 2 runs (5 atoms, 6 bands): 6 s (87 irreducible k-points) and 8 s (187 irreducible k-points) on 4 vCPUs (AMD EPYC).", "Together these used 4.1 vCPU-minutes."]}}